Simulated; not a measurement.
{"formula": "C8H6N2O5W", "space_group": "P-1", "property": "relaxed structure and formation energy", "method": {"name": "r²SCAN+rVV10", "program": "dft", "known_error": "On molecular and organic crystals with hydrogen in our tests, none with a Hubbard U, it put 14 formation energies 0.1 eV per atom below their measured enthalpies, and made volumes 5% too small, on average. Its competing phases and elements may have used any of our builds. Put on one zero, their energies agreed within 0.13 meV per atom in nine of ten, but about one magnetic run in fifty ended in another state."}, "notes": ["The values with spin–orbit coupling rest on a further run, with no atom moved. All the others leave it out.", "The hull is built from a list of measured and predicted phases of these elements, in the same method. Most of those were relaxed by a learned potential and then loosely by DFT, which in a few left the potential's cell as it was.", "In our tests the cohesive energies of 22 transition metals missed by 0.4 eV per atom on average, and a compound carries its elements' errors in proportion.", "The formation energy leaves out zero-point energy, which matters with so much hydrogen, and in our tests those of compounds rich in N–H bonds lay 0.06 to 0.19 eV per atom below their measured enthalpies.", "The cohesive energy is relative to free atoms, and not to free molecules.", "An organic compound can lie far above the hull and still keep, since its bonds change only over high barriers.", "The groups are judged by their atoms' distances, and leave out bonds to metals.", "A label such as C1 counts that element's sites, in the structure's order.", "The formation energy is relative to bcc W, graphite, O₂ molecules, N₂ molecules and H₂ molecules.", "Our list of phases has no other structure of this formula, so none was compared.", "In a crystal of molecules, the gap in r²SCAN+rVV10 was typically 35 to 45% narrower than by G₀W₀ in our tests."], "values": {"formation_energy_eV_per_atom": -0.414, "energy_above_hull_meV_per_atom": 375, "cohesive_energy_eV_per_atom": 5.32, "band_gap_eV": 2.94, "gap_is_direct": true, "least_direct_gap_eV": 2.94, "density_g_per_cm3": 2.55, "volume_Å3_per_atom": 11.67, "magnetic_order": "none", "formation_energy_with_spin_orbit_eV_per_atom": -0.41, "band_gap_with_spin_orbit_eV": 2.87, "least_direct_gap_with_spin_orbit_eV": 2.87, "covalent_groups_of_non_metals_per_formula_unit": {"C3H6N2": 1, "CO": 5}, "dimensions_of_bonding": 0, "is_polar": false, "nearest_neighbours_Å": {"N–H": 1.01, "C–H": 1.09, "C–O": 1.15, "C–N": 1.33, "W–C": 2.0}, "neighbours": {"W": "6 C at 2.00 to 2.23 Å [WC₆ octahedron, uneven bonds, angles 86 to 95°]", "C1": "2 N at 1.33 and 1.34 Å (107° apart) and 1 W at 2.23 Å", "C2, C3, C5, C7 and C8": "1 O at 1.15 to 1.16 Å and 1 W at 2.00 to 2.04 Å (O–C–W 175 to 180°)", "C4 and C6": "2 H at 1.09 Å (109° apart), 1 N at 1.46 to 1.47 Å and 1 C at 1.54 Å (N–C–C 102°)", "O1, O2, O3, O4 and O5": "1 C at 1.15 to 1.16 Å", "N1 and N2": "1 H at 1.01 Å and 2 C at 1.33 to 1.47 Å (C–N–C 114°)", "H1, H2, H5 and H6": "1 C at 1.09 Å", "H3": "1 N at 1.01 Å, facing 1 O at 2.40 Å (N–H···O 160°)", "H4": "1 N at 1.01 Å, facing 1 O at 2.07 Å (N–H···O 154°)"}, "lowest_mixture_of_other_formulas": [{"formula": "NH4CH2O2N", "space_group": "Ibam", "share_of_atoms": 0.5, "formation_energy_eV_per_atom": -0.731, "structure_is_from": "the Materials Project"}, {"formula": "C", "share_of_atoms": 0.318}, {"formula": "WO3", "space_group": "P-1", "share_of_atoms": 0.182, "formation_energy_eV_per_atom": -2.332, "structure_is_from": "the Materials Project"}], "energy_above_that_mixture_meV_per_atom": 375}, "measured": ["Measured at 153 K: a = 6.667 Å, b = 8.558 Å, c = 10.172 Å, α = 94.49°, β = 106.52° and γ = 100.68° (Chemical Communications, 2005; COD 7100554). The relaxed volume is 5.2% smaller. In the measured cell, the relaxed fractional coordinates put every atom but H within 0.23 Å of its measured place, and every H within 0.40 Å. A measured place of H is often rough, above all where it was found with X-rays, which hardly see H and put it too near the atom that it is bonded to.", "Measured: volume 12.31 Å³/atom (153 K, diffraction)."], "structure": {"cell": {"a": 6.53, "b": 8.466, "c": 9.895, "alpha": 96.81, "beta": 105.18, "gamma": 99.29}, "sites": [["W", "2i", 0.133, 0.1785, 0.2912], ["C", "2i", 0.0286, 0.0835, 0.7631], ["C", "2i", 0.0569, 0.7825, 0.8952], ["C", "2i", 0.0905, 0.7476, 0.6185], ["C", "2i", 0.0801, 0.3674, 0.7827], ["C", "2i", 0.2984, 0.4075, 0.3299], ["C", "2i", 0.2883, 0.3221, 0.8696], ["C", "2i", 0.305, 0.1348, 0.4823], ["C", "2i", 0.3566, 0.1207, 0.1966], ["O", "2i", 0.1687, 0.7545, 0.997], ["O", "2i", 0.2137, 0.6959, 0.5708], ["O", "2i", 0.3972, 0.5381, 0.3456], ["O", "2i", 0.4013, 0.1098, 0.5902], ["O", "2i", 0.4868, 0.0967, 0.1417], ["N", "2i", 0.0555, 0.7926, 0.2837], ["N", "2i", 0.2226, 0.1457, 0.8551], ["H", "2i", 0.002, 0.4332, 0.8497], ["H", "2i", 0.1083, 0.4391, 0.7022], ["H", "2i", 0.2118, 0.8053, 0.3396], ["H", "2i", 0.3303, 0.0758, 0.8881], ["H", "2i", 0.3363, 0.379, 0.9812], ["H", "2i", 0.4239, 0.3525, 0.8258]], "relaxed_in": "r²SCAN+rVV10", "before_relaxation": {"source": "a measured one from the Crystallography Open Database", "space_group": "P-1", "cell": {"a": 6.667, "b": 8.558, "c": 10.172, "alpha": 94.49, "beta": 106.52, "gamma": 100.68}, "sites": [["W", "2i", 0.1254, 0.177, 0.2861], ["C", "2i", 0.0395, 0.0805, 0.7623], ["C", "2i", 0.0639, 0.7777, 0.8966], ["C", "2i", 0.0911, 0.7609, 0.6241], ["C", "2i", 0.1028, 0.3615, 0.7752], ["C", "2i", 0.2855, 0.4052, 0.3262], ["C", "2i", 0.3053, 0.3156, 0.86], ["C", "2i", 0.3077, 0.1348, 0.4734], ["C", "2i", 0.3396, 0.124, 0.1942], ["O", "2i", 0.172, 0.7456, 0.9948], ["O", "2i", 0.2094, 0.7188, 0.5753], ["O", "2i", 0.3797, 0.5374, 0.3454], ["O", "2i", 0.4109, 0.1155, 0.578], ["O", "2i", 0.4632, 0.0981, 0.1403], ["N", "2i", 0.0459, 0.7952, 0.2756], ["N", "2i", 0.2401, 0.1406, 0.8399], ["H", "2i", 0.0487, 0.4311, 0.8333], ["H", "2i", 0.1276, 0.4171, 0.6976], ["H", "2i", 0.1798, 0.8059, 0.3268], ["H", "2i", 0.3278, 0.0794, 0.8766], ["H", "2i", 0.3448, 0.3605, 0.9589], ["H", "2i", 0.4271, 0.3519, 0.8243]]}}, "notes_on_the_results": {"notes": ["DFT reaches this structure both by itself and after a learned potential has taken the relaxation's first steps. No distortion of lower symmetry was looked for, except any that an order of spins or orbitals brings, so the crystal may be unstable against one.", "Its volume ends 5% smaller than in the measured structure from which it began. The calculation leaves out thermal and zero-point expansion.", "The strongest bonds, judged by their lengths, form separate WC₈O₅N₂H₆ groups, and the shortest contact between those is O–H at 2.07 Å. Between atoms other than H it is O–O at 2.98 Å.", "No moments survive from a start with parallel spins.", "The band gap is direct, at the zone-boundary point k = (0, 0, 0.5). The valence bands are as high at the zone-boundary point k = (0.5, 0, 0), to within 0.01 eV. Here k is in the reciprocal axes of the conventional cell."]}, "run_times": {"relaxation_and_ground_state": ["The learned potential PET-MAD, first guess at the structure, which DFT may not use (44 atoms): 22 s on 4 vCPUs (AMD EPYC).", "r²SCAN+rVV10 single point, 3 runs (44 atoms): from 7 s (12 k-points) to 23 s (24 k-points, spin-polarised) on 16 vCPUs, summing to 40 s.", "r²SCAN+rVV10 relaxation, 4 runs (44 atoms): from 9 s (20 k-points, 2 steps) to 26 s (20 k-points, 14 steps) on 16 vCPUs (AMD EPYC), summing to 75 s.", "r²SCAN+rVV10 single point with band energies, 2 runs (44 atoms, 20 k-points): 8 s (bands at 23 k-points) and 16 s (bands at 92 k-points) on 16 vCPUs (AMD EPYC).", "r²SCAN+rVV10+SOC single point with band energies (44 atoms, 12 k-points, bands at 14 k-points): 70 s on 16 vCPUs (Intel Xeon).", "Together these used 57 vCPU-minutes."]}}